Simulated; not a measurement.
{"formula": "K2Ce2InS6", "space_group": "C2/m", "property": "magnetic ground state among collinear orders", "method": {"name": "r²SCAN+rVV10", "program": "dft", "known_error": "On compounds of Ce, Yb and the actinides in our tests, it told rightly whether a magnet has a net moment or is an antiferromagnet in 29 of 41, and gave moments to 30 of 43 that have no magnetic order. Its competing phases and elements may have used any of our builds. Put on one zero, their energies agreed within 0.13 meV per atom in nine of ten, but about one magnetic run in fifty ended in another state."}, "notes": ["The moments are spins alone, and a site's is that within a sphere whose radius is about 0.4 of its atom's shortest bond.", "The polarisation is averaged over about 0.1 eV.", "r²SCAN leaves the 4f electron of trivalent Ce at the Fermi level, which can make an insulator a metal. A partly filled 4f shell has several states in r²SCAN, and a calculation can end in one that is up to 0.1 eV per atom above the lowest.", "r²SCAN+rVV10 can give a metal moments that are too large, or that the real one lacks, and can choose the wrong order.", "The moment on Ce is the spin alone, without the orbital moment, which opposes the spin and is usually larger."], "caution": "Some of these results are doubtful; see the notes after them.", "values": {"magnetic_order": "ferromagnetic", "kind_of_order_is_decided_in_this_method": false, "net_moment_μB_per_formula_unit": 1.0, "magnetisation_T": 0.038, "site_moments_μB": {"Ce": 0.56}, "spin_polarisation_at_fermi_level_percent": 100, "whole_band_gap_of_the_insulating_spin_eV": 2.44, "list_of_orders": [{"order": "parallel spins", "energy_meV_per_magnetic_atom": 0}, {"order": "spins opposed in 1/3 of the Ce–Ce pairs at 4.01 Å and none at 7.77 Å", "energy_meV_per_magnetic_atom": 0.8}, {"order": "spins opposed in 1/3 of the Ce–Ce pairs at 4.01 Å and all at 7.77 Å", "energy_meV_per_magnetic_atom": 0.8}, {"order": "spins opposed in 2/3 of the Ce–Ce pairs at 4.01 Å and none at 7.77 Å", "energy_meV_per_magnetic_atom": 3.0}, {"order": "spins opposed in all of the Ce–Ce pairs at 4.01 Å and all at 7.77 Å", "energy_meV_per_magnetic_atom": 4.9}]}, "structure": {"cell": {"a": 6.96, "b": 12.03, "c": 7.768, "beta": 107.14}, "sites": [["K", "4g", 0, 0.1671, 0], ["Ce", "4h", 0, 0.3334, 0.5], ["In", "2c", 0, 0, 0.5], ["S", "4i", 0.248, 0, 0.3027], ["S", "8j", 0.2287, 0.1635, 0.701]], "relaxed_in": "r²SCAN+rVV10", "starting_structure": "a calculated one from the Alexandria database"}, "ground_state": {"method": "r²SCAN+rVV10", "program": "dft", "energy_above_hull_meV_per_atom": 72}, "notes_on_the_results": {"notes": ["By their coarse meshes of k-points, the list's energies can be several meV off.", "The magnetic order is undecided, since the lowest states are too close to rank with confidence. One of them has opposed spins and no net moment, and the values are for another.", "This is the lowest state found from 14 collinear starts. The list's distances and energies, per Ce, are from rougher runs with fewer k-points, on the structure relaxed from parallel spins. With the full k-points, and relaxed only where that promised a gain, the best other state lies 1.2 meV per Ce higher. The list leaves out further states, from +3.1 up.", "The ground state's Fermi level lies less than 0.1 eV above a gap of about 1.3 eV, with 1 electron between them for every 11 atoms, and less than 0.1 eV below a gap of about 0.6 eV, with 1 hole between them for every 11 atoms. It is a half-metal, with its gap in the minority spin."]}}